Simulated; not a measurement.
{"formula": "LiCa7Ge3H3", "space_group": "Pnma", "property": "point defect", "of": {"defect": "Pm on Ca's site", "site": ["Ca", "8d", 0.1847, 0.119, 0.5457]}, "method": {"name": "HSE06 supercell at one k-point, with the atoms held where r²SCAN left them after a search in PBEsol, and corrected for its size, with the 4f electrons of Pm held in the core, as many as Pm³⁺ has", "program": "VASP 6.6.1, with our DFT code for the band gap and the permittivities, and pydefect 0.10.1 for the correction", "known_error": "This sort of defect wasn't checked systematically, but donors' levels deeper than 0.1 eV were 0.3 eV from measured ones on average, and anion vacancies' 0.5 eV; any level at which the 4f shell of Pm gains or loses an electron is missing, and so is any charge that needs one."}, "notes": ["Only the nearest neighbours are listed, so longer bonds may be left out."], "caution": "Some of these results are doubtful; see the notes after them.", "structure": {"cell": {"a": 9.822, "b": 13.714, "c": 8.727}, "sites": [["Li", "4c", 0.135, 0.25, 0.2443], ["Ca", "4c", 0.3838, 0.25, 0.8047], ["Ca", "8d", 0.0892, 0.1101, 0.945], ["Ca", "8d", 0.1135, 0.6105, 0.6698], ["Ca", "8d", 0.1847, 0.119, 0.5457], ["Ge", "4c", 0.3929, 0.25, 0.4235], ["Ge", "8d", 0.1317, 0.5251, 0.2875], ["H", "4c", 0.0234, 0.25, 0.4597], ["H", "4c", 0.1334, 0.25, 0.748], ["H", "4c", 0.2479, 0.25, 0.0408]], "relaxed_in": "r²SCAN", "starting_structure": "a calculated one from the Materials Project"}, "values": {"host_band_gap_eV": 1.24, "stable_charges": [1, 0], "transition_levels": [{"charges": "+1/0", "above_valence_band_eV": null, "below_conduction_band_eV": null}]}, "ground_state": {"method": "r²SCAN", "program": "our DFT code", "energy_above_hull_meV_per_atom": 0, "magnetic_order": "none"}, "notes_on_the_results": {"notes": ["Charges from +1 to −1 were calculated, in a supercell of 112 atoms whose images lie 13.1 Å apart. There, at one mean-value k-point, away from Γ, VASP relaxed twelve defect structures with PBEsol, and then, with r²SCAN, the best at each charge that the defect held. A relaxation stops, often at its first step in the second functional, once it is predicted to gain under 4 meV more in the first or 8 meV in the second, and that gain is counted. One that runs out of steps may have up to 50 meV left. The size correction (after Kumagai and Oba) uses a static permittivity of 21 to 31 by axis. Of three sites it is on the one that is lowest at a charge of +1, by 0.10 and 0.13 eV in PBEsol. Its other charges were started only there, and on another site its levels may differ. Of the four sites that Ca has, only three were calculated.", "VASP then ran HSE06 on two of the defect's structures and on the perfect cell, with the atoms held. Those are the states that were stable in r²SCAN or might become so, and the hybrid hasn't tested any other charge. The valence-band top is the perfect cell's highest level, moved by r²SCAN's step from its k-point to the true top, and the gap of 1.2 eV is HSE06's by our DFT code.", "A carrier is widely spread in the hybrid. In so small a cell its exchange with itself and the size correction then make its level too deep, so that isn't settled.", "As the Fermi level rises through the gap, the defect's charge goes from +1 to 0. (+1/0) isn't settled, and came out 1.13 eV above the valence-band top and 0.11 eV below the conduction-band bottom. No negative state was found to be stable in the gap.", "Counting from the valence-band top, the study from r²SCAN's energies, in the same gap, has (+1/0) shallow, about 0.012 eV from the conduction-band bottom by a hydrogen-like model.", "At a charge of +1, it has 2 H at 2.49 to 2.52 Å and 3 Ge at 2.88 to 3.00 Å, where Ca had 2 H at 2.51 to 2.57 Å and 3 Ge at 2.92 to 3.06 Å. At a charge of 0, with one unpaired electron, it has 2 H at 2.47 to 2.52 Å and 3 Ge at 2.91 to 3.01 Å, where Ca had 2 H at 2.51 to 2.57 Å and 3 Ge at 2.92 to 3.06 Å.", "At a charge of 0 a carrier has a wide orbital, which in so small a cell gains up to 0.06 eV too much by exchange with itself, so it may be bound that much less.", "The 4f electrons of Pm are held in the core, so any band edge, level or trapping that they would bring is left out. At a charge of −1 the extra electrons spread widely from each of the search's usual starting structures that settled in PBEsol, whose conduction band lies too low. So four distorted starting structures were relaxed again at a k-point where that band lies 0.13 eV higher. None gave a settled structure with those electrons localised in the gap. A DX centre isn't ruled out.", "The remaining notes are on the crystal's structure and ground state.", "At its size, the gap in r²SCAN is typically 20 to 40% too narrow, by our tests, and can be under half the real one."]}, "run_times": {"this_property": ["Our DFT code, r²SCAN single point (56 atoms, 8 k-points): 48 s on 4 vCPUs (Intel Xeon).", "Our DFT code, HSE06 single point with band energies (56 atoms, 4 k-points, bands at 1 k-point): 3.8 min on 32 vCPUs (Intel Xeon).", "Our DFT code, r²SCAN single point with band energies (56 atoms, 24 k-points, bands at 4 k-points): 18 s on 16 vCPUs (AMD EPYC).", "Our DFT code, r²SCAN DFPT Γ-point phonons, permittivity and Born charges with their ground state (56 atoms, 24 k-points, further k-points of its own for the field's response): 9.5 min on 16 vCPUs (AMD EPYC).", "pydefect, finite-size charge corrections, 12 runs: 2 s each on 4 vCPUs (AMD EPYC), summing to 24 s.", "Its runs, timed or not, include those on the perfect crystal, and the semilocal search for the defect's structures."]}}